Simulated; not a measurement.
{"formula": "FeTeSe", "space_group": "P2/m", "property": "magnetic ground state among collinear orders", "method": {"name": "r²SCAN", "program": "dft", "known_error": "On metals of V to Ni other than oxides and halides in our tests, it told rightly whether a magnet has a net moment or is an antiferromagnet in 82 of 96, made strong magnets' net moments 14% too large on average, and gave moments to 13 of 22 that have no magnetic order. Its competing phases and elements may have used any of our builds. Put on one zero, their energies agreed within 0.13 meV per atom in nine of ten, but about one magnetic run in fifty ended in another state."}, "notes": ["The moments are spins alone, and a site's is that within a sphere whose radius is about 0.4 of its atom's shortest bond.", "A label such as Fe1 counts that element's sites, in the structure's order.", "The values with spin–orbit coupling rest on a further run, with no atom moved and the spins started along c. All the others leave it out.", "Moments that are too large can reverse the polarisation's sign, as they do in iron.", "In our tests r²SCAN made most magnetic metals' net moments too large, a few by over half. A weak moment can be several times too large, and even a large one may not be real.", "Without a U, r²SCAN can turn an insulating sulfide or selenide with moments into a metal, as r²SCAN did GaV₄S₈ in our tests, though most such metals had no gap in HSE06 either."], "caution": "Some of these results are doubtful; see the notes after them.", "values": {"magnetic_order": "ferrimagnetic", "kind_of_order_is_decided_in_this_method": true, "net_moment_μB_per_formula_unit": 0.11, "magnetisation_T": 0.019, "site_moments_μB": {"Fe1": 3.34, "Fe2": -3.22, "Se": 0.04}, "spin_polarisation_at_fermi_level_percent": -2, "with_spin_orbit": {"sizes_of_spin_moments_μB": {"Fe": {"from": 3.22, "to": 3.34}}, "net_spin_moment_μB_per_formula_unit": 0.12}, "without_it_on_the_same_k_points": {"sizes_of_spin_moments_μB": {"Fe": {"from": 3.22, "to": 3.35}}, "net_spin_moment_μB_per_formula_unit": 0.13}, "list_of_orders": [{"order": "the ground state's order (spins opposed in none of the Fe1–Fe1 pairs at 3.72 Å, all of the Fe1–Fe2 pairs at 4.35 Å, all at 5.13 Å and none of the Fe1–Fe1 pairs at 5.68 Å)", "energy_meV_per_magnetic_atom": -155}, {"order": "spins opposed in none of the Fe1–Fe1 pairs at 3.72 Å, all of the Fe1–Fe2 pairs at 4.35 Å, none at 5.13 Å and all of the Fe1–Fe1 pairs at 5.68 Å", "energy_meV_per_magnetic_atom": -106}, {"order": "spins opposed in all of the Fe1–Fe1 pairs at 3.72 Å, half of the Fe1–Fe2 pairs at 4.35 Å, half at 5.13 Å and all of the Fe1–Fe1 pairs at 5.68 Å", "energy_meV_per_magnetic_atom": -35}, {"order": "parallel spins", "energy_meV_per_magnetic_atom": 0}]}, "structure": {"cell": {"a": 5.676, "b": 3.718, "c": 6.671, "beta": 101.2}, "sites": [["Fe", "1a", 0, 0, 0], ["Fe", "1h", 0.5, 0.5, 0.5], ["Te", "2m", 0.2131, 0, 0.6437], ["Se", "2n", 0.2678, 0.5, 0.1517]], "relaxed_in": "r²SCAN", "starting_structure": "a calculated one from the Open Quantum Materials Database"}, "ground_state": {"method": "r²SCAN", "program": "dft", "energy_above_hull_meV_per_atom": 119}, "notes_on_the_results": {"notes": ["By their coarse meshes of k-points, the list's energies can be several meV off.", "The polarisation is averaged over about 0.1 eV, and is negative since it favours the minority spin.", "Spins are parallel out to 3.72 Å, and opposed in all of the Fe1–Fe2 pairs at 4.35 Å and in all at 5.13 Å.", "This is the lowest state found from 19 collinear starts. The list's distances and energies, per Fe, are from rougher runs with fewer k-points, on one structure close to the final one. With the two compared states relaxed and with the full k-points, this state lies 114 meV per Fe below parallel spins. The list leaves out further states, from −22 up."]}}